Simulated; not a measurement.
{"property": "adsorption energy", "adsorbate": "Si2H6", "adsorbate_name": "disilane", "adsorbate_formula": "H6Si2", "surface": "bare bixbyite In₂O₃(111)", "series": ["Adsorption of Si2H6 on bare oxides, changing the oxide", "Adsorption of Si2H6 on bixbyite In₂O₃(111), changing how the surface is ended"], "definition": "The energy of the slab with one adsorbate, less those of the relaxed clean slab and the free adsorbate, so that a negative one means binding. It has no zero-point, thermal or spin–orbit term.", "method": "Plane-wave PAW DFT, with a dipole correction and Gaussian smearing of 0.01 eV, extrapolated to none. r²SCAN+rVV10 relaxed the slabs at a cutoff of 570 eV with the Γ point. rev-vdW-DF2, RPBE-D3, HSE06-D3 and ωB97M-V are self-consistent single points on those structures, at 510 eV (570 for ωB97M-V). D3 is the dftd3 library's, with zero damping for RPBE and Becke–Johnson damping for HSE06. The free adsorbate is in a box, at Γ. The DFT code's cutoffs are the middle of a smooth edge, and its single points have its search for lower electronic states. The slab's runs have no spin, and that with the adsorbate was tested for a magnetic state.", "slab": "The slab was cut from the bulk crystal, with 3 trilayers, of which the lowest is held. Its back is bare and relaxed. Its cell has 72 O and 48 In, and one adsorbate on one side, which is 0.56 per nm².", "search": "The learned potential PET-MAD with D3 proposed poses from 80 starts and 48 further moves, and a second search proposed other sites for a product. DFT took a few steps in 13 trials, and went on to relax 8. The search was for the whole molecule, and didn't look for its reactions, whose products may lie much lower. Starts were put in contact, so a barrier may lie between the gas and a structure here.", "known_errors": "Against 25 measured energies of small molecules on bare MgO, TiO₂ and ZnO, r²SCAN+rVV10 passed our check. It missed them by 0.12 eV on average (20% of their mean), always binding too strongly, and changes between like cases by 0.08 eV (23%). The other methods' errors in the energies were 9% in rev-vdW-DF2, 17% in RPBE-D3, 24% in HSE06-D3 and 19% in ωB97M-V. None of those adsorbates had Si, so this case counts as unchecked. In 76 adsorptions of molecules on silicon and, less often, its oxide and nitride, mostly weak ones, the mean differences from our values corrected to CCSD(T) were 8% (0.05 eV) for r²SCAN+rVV10, 10% for rev-vdW-DF2, 12% for ωB97M-V, 15% for RPBE-D3 and 17% for HSE06-D3. In 70 random cases, two searches that were at least as thorough as this one differed by over 0.05 eV in five (by up to 1.2 eV, or about 50%), and in a sixth only one of them found a minimum with the molecule whole. So a lower structure is missed in a few per cent or more. In 25 cases, 1.3 to 2 times the area moved the energy by 0.02 eV on average (1%), and 0.19 at most. In 27 cases on nine crystalline faces, a slab half as thick again moved it by 0.01 eV on average (1%) and 0.08 at most, but on rutile TiO₂(110) the thickness moved it by up to 0.3 eV (12%).", "doubts": ["Some of these results are doubtful; see the notes after them."], "adsorption_energy_eV": {"r²SCAN+rVV10": -0.71, "rev-vdW-DF2": -0.56, "RPBE-D3": -0.49, "HSE06-D3": -0.81, "ωB97M-V": -0.74}, "agreement": "The 5 functionals agree on the sign. They span 0.32 eV, or 45% of r²SCAN+rVV10's value.", "lower_product_from_another_start": {"about": "So in r²SCAN+rVV10 the whole adsorbate is at best metastable. The barrier to this wasn't calculated and may be high, and other products may lie lower.", "mesh": "This state may have a partly filled band, so it and the clean slab also had single points with a Γ-centred 3×3 mesh. Those raise its energy in r²SCAN+rVV10 by 0.90 eV (20% of the first value), and give the values here. A rise from filling a band belongs to this coverage, and would be smaller for a more dilute adsorbate.", "binding": "It is split into 2 × SiH3 (bonded to the surface's O). Within the adsorbate 1 Si–Si bond opened.", "energy_from_the_same_zero_eV": {"r²SCAN+rVV10": -3.68, "rev-vdW-DF2": -3.85, "RPBE-D3": -3.34, "HSE06-D3": null, "ωB97M-V": null}, "why_null": {"HSE06-D3": "It was run only on the first mesh, which is too coarse for this state.", "ωB97M-V": "This state may have a partly filled band, which a hybrid with full exchange at long range doesn't suit."}, "the_same_on_the_first_mesh_which_is_too_coarse_eV": {"r²SCAN+rVV10": -4.58, "rev-vdW-DF2": -4.76, "RPBE-D3": -4.24, "HSE06-D3": -4.49, "ωB97M-V": null}}, "log10_of_the_desorption_rate_per_s": {"about": "Only an estimate, which takes the binding energy for the barrier. Its prefactor of 1e15 per second is assumed, and could be off by two or three powers of ten. Each 0.1 eV of error in the energy is about another, and r²SCAN+rVV10 mostly binds too strongly, so the true rate is probably higher, and may lie outside the range. A reaction may come first.", "150 °C": {"r²SCAN+rVV10": 7, "range_over_the_functionals": [5, 9]}, "300 °C": {"r²SCAN+rVV10": 9, "range_over_the_functionals": [8, 11]}}, "in_r²SCAN+rVV10": {"geometry": {"about": "A bond here is a distance within 0.4 Å of the sum of two covalent radii, or 0.3 Å with H, and a partial one within about 0.7 Å.", "binding": "Its H is near enough to the surface's In for a long or partial bond.", "bonds_to_the_surface": {"adsorbate H (which had bonds to 1 Si) to surface In (which had bonds to 5 O)": {"ang": [2.37], "bond_index_ICOBI": [0.08]}}, "height_of_its_lowest_Si_over_the_outermost_O_ang": 1.89, "its_most_changed_bonds_free_and_adsorbed_ang": {"Si–H": [[1.485, 1.506], [1.485, 1.502], [1.485, 1.495], [1.485, 1.477]], "Si–Si": [[2.335, 2.342]]}, "largest_move_in_the_slab_but_for_H_ang": {"O": 0.04}, "shortest_distance_to_its_periodic_images_ang": 10.39}, "parts_of_the_energy_eV": {"straining_the_slab": 0.03, "straining_the_adsorbate": 0.12, "joining_the_two_in_those_shapes": -0.86}, "rVV10's_term_within_the_whole_eV": -0.29, "bader_charges_e": {"warning": "Some basins in these runs were ill defined or lay off the nuclei, so these charges are less sure than usual.", "net_on_the_adsorbate's_atoms": 0.03, "at_its_closest_bonds_before_and_after": {"adsorbate H (which had bonds to 1 Si)": [-0.68, -0.7], "surface In (which had bonds to 5 O)": [1.89, 1.9]}}, "dipole_of_the_free_adsorbate_debye": 0.0, "shift_of_the_vacuum_level_on_adsorption_eV": -0.1, "structure": {"about": "In Å, from the slab's nearest atom, with z along the outward normal.", "cell_ang": [[14.324, 0.0, 0.0], [-7.162, 12.405, 0.0], [0.0, 0.0, 29.0]], "adsorbate": ["Si -0.87 1.70 2.86", "H -1.59 2.68 1.98", "H -0.22 2.52 3.92", "H 0.28 1.23 2.00", "Si -2.25 -0.03 3.62", "H -2.57 0.35 5.02", "H -1.52 -1.31 3.67", "H -3.54 -0.07 2.89"], "nearest_atoms_of_the_slab": ["In 0.00 0.00 0.00", "In -2.13 3.29 -0.34", "O -1.76 -0.72 0.97", "O -3.78 2.22 0.43", "O -5.24 -0.49 0.60", "O 1.44 1.48 -0.66", "O 1.86 -0.91 0.59", "In -3.35 0.22 -0.16", "O -0.26 4.21 -0.43", "O -1.48 1.28 -0.89", "In 1.89 3.50 -0.15", "In 3.36 0.47 0.10", "In -1.81 -2.74 0.17", "O -3.72 4.84 -0.39"]}}, "orbital_levels_from_the_vacuum_eV": {"about": "A thin slab's edges differ from a thick crystal's, and may be those of either face. An empty level within 1.2 eV of the vacuum is left out.", "r²SCAN+rVV10": {"clean_slab_over_the_whole_zone": {"highest_filled": -6.5, "lowest_empty": -5.09}, "free_adsorbate": {"highest_filled": -7.5}, "with_the_adsorbate_on_the_mesh": {"highest_filled": -6.41, "lowest_empty": -4.96, "shares_of_those_on_the_adsorbate": [0.0, 0.01]}}, "HSE06": {"clean_slab_over_the_whole_zone": {"highest_filled": -7.18, "lowest_empty": -4.79}, "free_adsorbate": {"highest_filled": -8.0}, "with_the_adsorbate_on_the_mesh": {"highest_filled": -7.12, "lowest_empty": -4.69, "shares_of_those_on_the_adsorbate": [0.0, 0.01]}}}, "notes_on_the_results": {"doubts": ["In the product from another start the highest filled level lies on the slab, and in HSE06 is 1.9 eV above that of the clean one, when both are counted from the vacuum on the slab's far side. That is close to the clean one's gap on the relaxations' mesh (2.4 eV), given that a transfer of charge also shifts the bands. So electrons have probably gone into the slab's conduction band. That energy may then depend more than usual on the coverage and the functional, and a self-trapped state, which could be lower, wasn't searched for."]}, "runs_below": "They are those on the slab with its adsorbate, and any that ran out of memory. The references' had like inputs, and are left out with their warnings. The first steps were stopped after six on purpose, which the DFT code can call a failure.", "run_times": ["search for poses with the learned potential PET-MAD-S 1.6.0 and D3 (128 atoms): 1,847 s on 16 vCPUs (AMD EPYC).", "r²SCAN+rVV10 first steps from several poses in the DFT code, 4 runs (128 atoms): 218 to 1,077 s each on 8 vCPUs (AMD EPYC, Intel Xeon).", "r²SCAN+rVV10 relaxation, 7 runs (128 atoms): 43 to 511 s each on 8 vCPUs (AMD EPYC, Intel Xeon).", "relaxations with a learned potential, and not DFT (128 atoms): 14 s on one shared H100.", "r²SCAN+rVV10 single point, 4 runs (128 atoms): 110 to 256 s each on 16 vCPUs (AMD EPYC, Intel Xeon).", "rev-vdW-DF2 and RPBE single points, 2 runs (128 atoms): 63 to 75 s each on 8 vCPUs (AMD EPYC).", "HSE06 single point, 2 runs (128 atoms): 517 to 967 s each on 8 vCPUs (Intel Xeon).", "run in the DFT code that needed more memory, 2 runs: 656 to 1,500 s each on 8 vCPUs (Intel Xeon).", "ωB97M-V single point, 2 runs (128 atoms): 761 to 1,709 s each on 16 vCPUs (AMD EPYC, Intel Xeon).", "rev-vdW-DF2 single point (128 atoms): 138 s on 16 vCPUs (Intel Xeon).", "RPBE single point (128 atoms): 60 s on 16 vCPUs (AMD EPYC)."]}